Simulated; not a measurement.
{"formula": "Rb2LiSbS4", "space_group": "Fddd", "property": "band gap", "method": {"name": "HSE06, without phonons or spin–orbit coupling, but for the values that name the coupling", "program": "dft", "known_error": "In our tests on 150 semiconductors to which it gave 1 to 4 eV, HSE06 missed the measured gap by 0.3 eV on average, and was up to about 1 eV too narrow in ionic ones."}, "notes": ["HSE06's band edges were sought on its k-mesh, at points where the ground state's bands lie at or near their edges, and where its own levels pointed to a narrower gap. So a place that symmetry doesn't fix is usually taken from those bands, and is only rough.", "The change that spin–orbit coupling makes to the gap is from HSE06 made self-consistent with it.", "Coordinates of k are in the reciprocal axes of the conventional cell."], "values": {"band_gap_eV": 3.07, "gap_type": "indirect", "valence_top_at": "near k = (0.56, 0, 0.04)", "conduction_bottom_at": "Γ", "least_direct_gap_eV": 3.16, "least_direct_gap_at": "Γ", "band_gap_with_spin_orbit_eV": 3.07, "least_direct_gap_with_spin_orbit_eV": 3.16}, "structure": {"origin_choice": 2, "cell": {"a": 5.884, "b": 13.461, "c": 23.767}, "sites": [["Rb", "16g", 0.125, 0.125, 0.3035], ["Li", "8a", 0.125, 0.125, 0.125], ["Sb", "8b", 0.125, 0.125, 0.625], ["S", "32h", 0.1118, 0.2726, 0.8217]], "relaxed_in": "r²SCAN+rVV10", "starting_structure": "a calculated one from the Alexandria database"}, "ground_state": {"method": "r²SCAN+rVV10", "program": "dft", "energy_above_hull_meV_per_atom": 49, "band_gap_eV": 2.36, "band_gap_with_spin_orbit_eV": 2.36, "magnetic_order": "none"}, "run_times": {"this_property": ["HSE06 single point with band energies, 2 runs (16 atoms): 14 s (12 k-points, bands at 1 k-point) and 32 s (24 k-points, bands at 3 k-points) on 16 vCPUs (Intel Xeon).", "HSE06+SOC single point with band energies (16 atoms, 12 k-points, bands at 1 k-point): 38 s on 32 vCPUs (Intel Xeon).", "Together these used 33 vCPU-minutes."]}}